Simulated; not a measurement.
{"material": "Pm-3m Sc₃InN(100) on Fm-3m TaC(100)", "family": "joints between two conductors", "design": {"substrate": "TaC", "film": "Sc3InN", "fit": 1}, "method": "One abrupt interface between two stoichiometric slabs in vacuum, at 0 K, with the film strained to the substrate. Indices are on the axes of each space group's standard setting. Each crystal was relaxed beforehand in r²SCAN+rVV10 in VASP. The learned potential PET-MAD ranked its faces and endings, and with D3 chose the arrangement, and but for magnetic metals and some other magnets set the film's thinning and inner displacements and each slab's far face, which DFT holds as they are. r²SCAN+rVV10 in our DFT code (PAW, 480 eV, dipole correction) relaxed up to 6 Å on each side of the interface, and the same atoms of each slab alone, for up to three pairs of endings. The values are those of the pair with the highest work of separation less the cost of its two cuts, which is the potential's less what the bare slabs gain in DFT.", "check_against_measurements": {"summary": "The works were compared with published values for 30 pairs. The 6 pairs of solid elements, whose values rest on estimated surface energies, were 0.27 J/m² off (root mean square), but the 24 of a metal on a carbide, nitride or boride, mostly measured as liquid drops and then raised by 28% (the median by which the solid metals' calculated surface energies exceed their liquids' measured surface tensions), were 1.3 J/m² too high on average, and their differences hardly beat predicting none (1.15 against 1.26 J/m²). The work functions of 41 faces, nearly all of elements, were 0.31 eV off, and 0.11 eV too low on average. Works between other compounds, and the distance, are unchecked. About a fifth of the library was added after this comparison: most of its magnets, ordered alloys and semimetals, every crystal of over 24 atoms, and those with Pr, Nd or a noble gas.", "properties": {"work of separation": {"bar": "missed, with an error in a change of 1.18 J/m², against a bar of 0.45 and 1.44 for predicting no change", "least_change_taken_as_resolved": "1.45 J/m²"}, "contact potential": {"bar": "missed, with an error in a change of 0.41 eV, against a bar of 0.30 and 0.82 for predicting no change", "least_change_taken_as_resolved": "0.45 eV"}}}, "warnings": ["Nothing tests how far the two crystals would react in time, or whether this interface could be grown. Other faces, endings or oxygen contents can give very different values."], "substrate": {"formula": "TaC", "space_group": "Fm-3m", "lattice_lengths_A": [4.455, 4.455, 4.455], "face": "(100)", "cells_in_the_ending": 1, "outer_planes_before_relaxing": "TaC, TaC at 2.2 Å", "on_the_relaxed_bare_face": "each element's outermost atom lies at a depth of 0.0 Å for C and 0.2 Å for Ta", "bare_work_function_eV": 3.58}, "film": {"formula": "Sc3InN", "space_group": "Pm-3m", "lattice_lengths_A": [4.453, 4.453, 4.453], "face": "(100)", "cells_in_the_ending": 1, "outer_planes_before_relaxing": "Sc₂N, ScIn at 2.2 Å", "on_the_relaxed_bare_face": "each element's outermost atom lies at a depth of 0.0 Å for Sc, 0.1 Å for N and 2.3 Å for In", "note": "The lattice lengths are the unstrained crystal's, and the bare levels the strained film's.", "bare_work_function_eV": 3.38}, "fit": "1 cell of Sc₃InN(100) on 2 of TaC(100), with [001] along [001], in 19.8 Å² and 39 atoms; the film is strained by +0.1% and +0.1% in the plane and +0.2% along its normal", "values": {"work_of_separation_J_per_m2": 3.93, "shortest_distance_across_A": 2.23, "contact_potential_eV": -0.2}, "standard_errors": {}, "definitions": {"work_of_separation_J_per_m2": "The energy to part the interface into two relaxed slabs, with the film still strained.", "shortest_distance_across_A": "The shortest distance between an atom of the substrate and one of the film.", "contact_potential_eV": "The film's work function less the substrate's, on the bare faces that join."}, "search": ["the learned potential PET-MAD, with D3's dispersion, relaxed 32 placings of 2 pairs of endings, and has a work of separation of 4.09 J/m² for this one", "TaC ends, before relaxing and in one cell of its face, in TaC, TaC at 2.2 Å", "Sc₃InN ends, before relaxing and in one cell of its face, in Sc₂N, ScIn at 2.2 Å"], "other_endings": [], "bonding": "shortest distance across 2.23 Å (N–Ta, the film's atom first); contacts within 1.17 times their covalent radii and 0.7 Å of both atoms' shortest: N–Ta 5.0 per nm² at 2.23 Å, Sc–C 10.1 per nm² at 2.25 Å", "structure": {"cell_A": [[3.15, 3.15, 0.0], [-3.15, 3.15, 0.0], [0.0, 0.0, 38.4]], "symbols": "Ta C Ta C Ta C Ta C Ta C Ta C Ta C Ta C Ta C Ta C Ta C Ta C Sc In Sc Sc N Sc In Sc Sc N Sc In Sc Sc N", "substrate_atoms": 24, "positions_from_the_learned_potential_A": [[-1.57, 4.73, 7.18], [0.0, 3.15, 6.95], [-3.15, 3.15, 9.31], [-1.57, 4.73, 9.23], [1.58, 1.58, 11.48], [-0.0, 3.15, 11.48], [-3.15, 3.15, 13.69], [-1.58, 4.72, 13.71], [-1.58, 4.72, 15.98], [-0.0, 6.29, 15.91], [-0.0, 6.3, 18.03], [-1.58, 4.72, 18.18], [-1.57, 1.58, 7.18], [-3.15, 3.15, 6.95], [0.0, 3.15, 9.31], [-1.57, 1.58, 9.23], [1.58, 4.73, 11.48], [3.15, 3.15, 11.48], [-0.0, 3.15, 13.69], [1.57, 4.72, 13.71], [-1.57, 1.58, 15.98], [0.0, 3.15, 15.94], [-0.0, 3.14, 18.19], [1.57, 4.72, 18.18], [-0.0, 3.14, 31.45], [-0.0, 6.29, 31.36], [-1.57, 4.72, 29.28], [1.57, 4.72, 29.28], [-0.0, 3.14, 29.27], [0.0, 3.14, 27.06], [0.0, 6.29, 27.02], [-1.57, 4.72, 24.84], [1.57, 4.72, 24.84], [-0.0, 3.14, 24.84], [0.0, 3.14, 22.61], [0.0, 6.29, 22.63], [-1.57, 4.72, 20.35], [1.58, 4.72, 20.36], [-0.0, 3.14, 20.46]], "relaxed_positions_A": [[-1.57, 4.73, 7.18], [0.0, 3.15, 6.95], [-3.15, 3.15, 9.31], [-1.57, 4.73, 9.23], [1.58, 1.58, 11.48], [0.0, 3.15, 11.48], [-3.15, 3.15, 13.73], [-1.57, 4.73, 13.72], [-1.58, 4.73, 15.96], [-0.0, 6.3, 15.95], [0.0, 6.3, 18.07], [-1.58, 4.73, 18.2], [-1.57, 1.58, 7.18], [-3.15, 3.15, 6.95], [0.0, 3.15, 9.31], [-1.57, 1.58, 9.23], [1.58, 4.73, 11.48], [3.15, 3.15, 11.48], [0.0, 3.15, 13.73], [1.58, 4.73, 13.72], [-1.58, 1.58, 15.96], [0.0, 3.15, 15.96], [0.0, 3.15, 18.24], [1.58, 4.73, 18.2], [0.0, 3.15, 31.52], [-0.0, 6.3, 31.43], [-1.57, 4.72, 29.35], [1.58, 4.72, 29.35], [0.0, 3.15, 29.34], [0.0, 3.15, 27.13], [0.0, 6.3, 27.09], [-1.57, 4.73, 24.91], [1.57, 4.73, 24.91], [0.0, 3.15, 24.91], [0.0, 3.15, 22.69], [0.0, 6.3, 22.71], [-1.57, 4.73, 20.44], [1.58, 4.73, 20.44], [0.0, 3.15, 20.48]], "largest_force_eV_per_A": 0.055}, "run_times": ["structure search with the learned potential PET-MAD and D3 (39 atoms): 104 s on 16 vCPUs (AMD EPYC).", "r²SCAN+rVV10 relaxation of a slab in our DFT code, 3 runs (15 to 39 atoms): 17 to 82 s each on 16 vCPUs (Intel Xeon).", "r²SCAN+rVV10 single point of a slab in our DFT code, 3 runs (15 to 39 atoms): 16 to 52 s each on 16 vCPUs (AMD EPYC, Intel Xeon)."]}